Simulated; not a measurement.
{"formula": "TbPS", "space_group": "Pnma", "property": "refractive index and optical absorption", "method": {"name": "r²SCAN by independent particles, moved to HSE06's gap, without excitons, local fields, phonons or spin–orbit coupling", "program": "our DFT code"}, "notes": ["The 4f electrons of Tb are held in the core, so every transition from or to them is missing, and the real crystal can absorb light below these onsets.", "The onsets share the error of HSE06's gap. In our tests on six semiconductors with 4f electrons in the core, HSE06's gap was narrower than the measured one, mostly an edge of absorption, by 0.35 eV on average and by up to 0.6.", "Coordinates of k are in the reciprocal axes of the conventional cell.", "The remaining notes are on the crystal's structure and ground state.", "Tb is calculated as trivalent, with its 4f electrons held in the core, so their moment and levels are left out. Its PAW file is pslibrary's, regenerated with an added f projector that was set by agreement with VASP."], "caution": "Some of these results are doubtful; see the notes after them.", "values": {"refractive_index_at_long_wavelengths": 3.21, "electronic_permittivity": 10.3, "refractive_index_at_589_nm": 3.59, "refractive_index_at_589_nm_by_polarisation": {"along a": 3.71, "along b": 3.86, "along c": 3.19}, "birefringence_at_long_wavelengths": 0.329, "birefringence_at_589_nm": 0.663, "abbe_number": null, "onset_of_direct_absorption_at_1_per_μm_eV": 1.51, "onset_above_band_gap_eV": 0.56, "onset_of_direct_absorption_at_10_per_μm_eV": 2.65, "direct_absorption_at_589_nm_per_μm": 6.2, "efficiency_of_an_ideal_solar_cell_0.5_μm_thick_by_direct_absorption_percent": 23.3}, "structure": {"cell": {"a": 5.392, "b": 5.349, "c": 16.757}, "sites": [["Tb", "4c", 0.0136, 0.25, 0.1469], ["Tb", "4c", 0.4848, 0.25, 0.862], ["P", "8d", 0.2037, 0.539, 0.9973], ["S", "4c", 0.01, 0.25, 0.3162], ["S", "4c", 0.4861, 0.25, 0.689]], "relaxed_in": "r²SCAN", "starting_structure": "a calculated one from the Materials Project"}, "ground_state": {"method": "r²SCAN", "program": "our DFT code", "energy_above_hull_meV_per_atom": 0, "magnetic_order_without_4f_moments": "none"}, "notes_on_the_results": {"notes": ["Every transition is moved up by 0.38 eV, which makes the least direct gap 0.97 eV, as in HSE06. The band gap in HSE06 is 0.94 eV, and without phonons nothing is absorbed between the two.", "The transition across r²SCAN's least direct gap, at the zone-boundary point k = (0.5, 0, 0), is weak: its Kane energy 2|p|²/m is 0.16 eV, as a mean over polarisations (0.00 along a, 0.47 along b and 0.00 along c). Several states lie at each end, and the Kane energy is summed over those at one end. The first transition at that point whose mean Kane energy is 1 eV or more lies 2.03 eV higher.", "Direct absorption that is under 1 per μm, but can still matter in a thick piece, begins at the least direct gap of 0.97 eV.", "Some polarisation reaches 1 per μm at 0.97 eV, and at 1.93 eV all of them do, a spread of 0.96 eV. By axis, it is first reached at 1.93 eV along a, 0.97 eV along b and 1.51 eV along c. In between, the strongest absorption falls back to 1.2 per μm, at 1.25 eV.", "Up to 8 eV, the mean ε₂, smoothed, has peaks of 11 at 3.7 eV and 13 at 5.1 eV.", "Light of 589 nm lies above the direct gap, so the index there is the real part of a complex one, which we haven't tested and which can change fast with the wavelength. The mean index rises by 0.2372 from 656 to 486 nm, for an Abbe number of 10.9, which doesn't count, since the crystal absorbs at or near those wavelengths.", "Sunlight (AM1.5G) offers 51.3 mA/cm² above the band gap of 0.94 eV, of which a film 500 nm thick on a mirror, with no reflection at its front, absorbs 39.0. With only the radiative loss of a perfect absorber with that gap, a film's efficiency would be 23.3%.", "The remaining notes are on the crystal's structure and ground state.", "At its size, the gap in r²SCAN is typically 20 to 40% too narrow, by our tests, and can be under half the real one."], "on_the_method": {"known_error": "We have no test with 4f electrons held in the core, and in our tests on 54 other crystals with direct gaps over 1.2 eV, it missed the refractive index measured below the gap by 3% on average."}}, "run_times": {"this_property": ["Our DFT code, HSE06 single point with band energies (24 atoms, 36 k-points, bands at 5 k-points): 5.6 min on 32 vCPUs (AMD EPYC).", "Our DFT code, r²SCAN single point with independent-particle optics, 2 runs (24 atoms, 80 k-points): 15 s (1 k-point for the optics, 74 empty bands) and 6.4 min (133 empty bands) on 16 vCPUs (AMD EPYC).", "Together these used 4.8 vCPU-hours."]}}